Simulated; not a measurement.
{"formula": "Eu2GeSe4", "space_group": "P2_1/m", "property": "magnetic ordering temperature, exchange couplings and magnons", "method": {"name": "r²SCAN+U (U = 5.4 eV on Eu) linear response, with a classical Monte Carlo", "program": "The DFT code and UppASD 6.0.2", "known_error": "It gave 0.5 to 2.9 times the measured one, and came within a quarter for none."}, "notes": ["These values belong to the calculated collinear order, which may well not be the real one, and another order would have others.", "The spins are turned slightly, with all the electrons free to relax, and the energy is mapped on E = −Σ J e·e over pairs of unit vectors, so a positive J favours parallel spins.", "The model leaves out anisotropy, which can hold a collinear order against a small gain.", "The Curie–Weiss temperature is much rougher than an ordering temperature, and can have the wrong sign where couplings compete.", "A coupling's neighbours are the number of such pairs that an atom of its first site has, on average.", "With the same couplings, quantum spins S would have mean-field and Curie–Weiss temperatures (S + 1)/S times as large as these classical ones.", "The model leaves out the spins' dipolar energy, which matters where they order at a few kelvin.", "With a U the couplings and magnons may still be too strong. Classical spins order too low, which can hide that in the temperature.", "An element's sites are numbered as they come in the structure.", "The remaining notes are on the crystal's structure and ground state.", "A real form can lie above another if it is made at high pressure or temperature. DFT can also misrank two forms, as r²SCAN puts rutile above anatase, and hcp Co above bcc.", "r²SCAN can make the volume of a compound of divalent Eu 5% too small.", "r²SCAN puts europium's filled 4f states too high, so the real gap may be much wider than r²SCAN's.", "r²SCAN+rVV10 can choose the wrong magnetic order, or give one to a crystal that really has none."], "caution": "Some of these results are doubtful; see the notes after them.", "values": {"curie_temperature_K": null, "mean_field_temperature_K": null, "curie_weiss_temperature_K": -4.8, "model_keeps_the_order": false, "magnon_bandwidth_meV": null, "mean_spins_with_what_they_induce_μB": {"Eu1": 7.0, "Eu2": 7.0}, "chief_couplings": [{"pair": "Eu1–Eu2", "distance_Å": 4.12, "neighbours": 1, "J_meV": 0.59}, {"pair": "Eu1–Eu2", "distance_Å": 4.17, "neighbours": 1, "J_meV": 0.51}, {"pair": "Eu1–Eu2", "distance_Å": 6.26, "neighbours": 4, "J_meV": -0.73}, {"pair": "Eu1–Eu2", "distance_Å": 8.99, "neighbours": 1, "J_meV": 0.13}, {"pair": "Eu1–Eu1", "distance_Å": 4.63, "neighbours": 2, "J_meV": 0.09}, {"pair": "Eu1–Eu1", "distance_Å": 5.36, "neighbours": 2, "J_meV": 0.05}, {"pair": "Eu2–Eu2", "distance_Å": 5.22, "neighbours": 2, "J_meV": -0.04}]}, "structure": {"cell": {"a": 6.919, "b": 6.901, "c": 8.288, "beta": 107.63}, "sites": [["Eu", "2e", 0.2335, 0.25, 0.0602], ["Eu", "2e", 0.2479, 0.25, 0.5605], ["Ge", "2e", 0.7678, 0.25, 0.1937], ["Se", "2e", 0.5845, 0.25, 0.3921], ["Se", "2e", 0.5859, 0.25, 0.9029], ["Se", "4f", -0.0001, 0.5088, 0.2538]], "relaxed_in": "r²SCAN+rVV10", "starting_structure": "a calculated one from the Materials Project"}, "ground_state": {"method": "r²SCAN+rVV10", "program": "dft", "energy_above_hull_meV_per_atom": 34, "magnetic_order": "ferromagnetic", "kind_of_order_is_decided_in_this_method": false}, "notes_on_the_results": {"notes": ["Europium's couplings are weak, so they can be sensitive to the PAW data, to the U, and to the orbitals on which that acts, which here are orthogonalised pseudo-atomic ones.", "In this calculation it is an insulator.", "All of one atom's couplings add up to: Eu1 −1.21, Eu2 −1.30 meV. The model fades them out between 7 and 14 Å, and each sum is of the faded ones, though the chief couplings are given whole. Couplings that aren't listed change these sums markedly.", "Cooled in UppASD, the model ends in another collinear order, 2.7 meV per spin below this order. In that state the Eu1–Eu1 pairs at 4.63 Å that are parallel in this order have a mean cosine of −1.00, and the Eu1–Eu2 pairs at 6.26 Å that are parallel in this order have a mean cosine of −1.00.", "In a classical Monte Carlo (UppASD) the cooled state orders at 12 K, against 16 K in mean field. Since that state isn't the collinear order that was calculated, neither of its temperatures is given as a value. Couplings from small turns may not hold so far from the calculated order, so they suggest only that turning some spins would lower it.", "The response is on a k-mesh of 72 points, with a smearing of 0.05 eV.", "The remaining notes are on the crystal's structure and ground state.", "Another structure of this formula, one built by analogy with a form of Sr₂GeSe₄, in space group Ama2, lies 21 meV per atom below the crystal.", "The magnetic order is undecided, since the lowest states are too close to rank with confidence."]}, "run_times": {"this_property": ["r²SCAN+U single point (14 atoms, 40 k-points, spin-polarised, light settings): 60 s on 4 vCPUs (Intel Xeon).", "r²SCAN+U single point with exchange couplings (14 atoms, 72 k-points, spin-polarised): 3.8 min on 16 vCPUs (Intel Xeon).", "UppASD, classical Heisenberg Monte Carlo temperature scan with the model's ground state (4 spins and 228 couplings per cell, supercells of some thousands of spins): 2.6 min on 2 vCPUs (AMD EPYC).", "Together these used 70 vCPU-minutes."]}}